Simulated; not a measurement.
{"formula": "Ba2NiPt4Sn3", "space_group": "P-4m2", "property": "magnetic moments under pressure", "method": {"name": "r²SCAN, from cells of slightly less and more volume with the shape and atoms relaxed, at 0 K", "program": "dft", "known_error": "In our tests of r²SCAN on three strongly magnetic metals, the net moment's fall with pressure was within 12% of the measured one in two of them, but three times too small in YFe₂, and in 29 crystals whose d ln m/d ln V was 1 or more, another meta-GGA found no magnetic order in half, and typically differed by a factor of two in the rest."}, "notes": ["The values leave out spin–orbit coupling.", "The remaining notes are on the crystal's structure and ground state.", "r²SCAN can give a metal moments that are too large, or that the real one lacks, and can choose the wrong order."], "caution": "Some of these results are doubtful; see the notes after them.", "structure": {"cell": {"a": 4.673, "c": 10.65}, "sites": [["Ba", "2g", 0, 0.5, 0.2445], ["Ni", "1a", 0, 0, 0], ["Pt", "1c", 0.5, 0.5, 0.5], ["Pt", "1d", 0, 0, 0.5], ["Pt", "2g", 0, 0.5, 0.8804], ["Sn", "1b", 0.5, 0.5, 0], ["Sn", "2g", 0, 0.5, 0.6246]], "relaxed_in": "r²SCAN", "starting_structure": "a calculated one from the Alexandria database"}, "values": {"log_moment_slope_with_log_volume": 1.45, "hydrostatic_bulk_modulus_GPa": 89.8}, "ground_state": {"method": "r²SCAN", "program": "dft", "energy_above_hull_meV_per_atom": 106, "magnetic_order": "ferromagnetic", "kind_of_order_is_decided_in_this_method": false}, "notes_on_the_results": {"notes": ["With 2% less and more volume (steps of 0.02 in ln V), and the shape and atoms relaxed, in the same magnetic order, the pressure changes by +1.89 and −1.71 GPa, which is a bulk modulus of 89.8 GPa. Each 1% of volume changes a by 0.38% and c by 0.24%.", "The integral of the spin density's size, which is 0.14 μB per atom, changes by −3.20% when squeezed and by +2.59% when stretched, so d ln m/d ln V is 1.45. The net moment changes by −0.036 and +0.028 μB per formula unit.", "Its elastic constants didn't settle whether the structure is mechanically stable, and these results are for it with its symmetry kept.", "The remaining notes are on the crystal's structure and ground state.", "The magnetic order is undecided, since an order that lay near or below parallel spins in rougher runs has no final run on this structure.", "A distortion to a lower symmetry shifts atoms by up to 0.04 Å, which is averaged out in the structure that is given."]}, "run_times": {"this_property": ["r²SCAN relaxation in a fixed cell, 8 runs (20 atoms, 216 k-points, spin-polarised): from 3.1 min (2 steps) to 5.6 min (5 steps) on 16 vCPUs (Intel Xeon), summing to 33 min."]}}